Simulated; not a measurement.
{"formula": "C4H12F2Ga2N2O8P2", "space_group": "P-1", "property": "spin–orbit splittings at the band edges", "method": {"name": "r²SCAN with spin–orbit coupling", "program": "dft", "known_error": "In our tests on 11 semiconductors with no atom heavier than tellurium, r²SCAN's split-off energies were typically 5% under the measured ones (in Carrier and Wei, arXiv:cond-mat/0403409), while its gaps are usually too narrow, and its spin splittings have had only one test against measurement (Sakano et al., arXiv:1205.3005)."}, "notes": ["The bands, and so the gap, were made self-consistent with spin–orbit coupling, with no atom moved.", "The crystal has an inversion, which with time reversal keeps every level twofold, so no band's spins are split.", "Coordinates of k are in the reciprocal axes of the conventional cell.", "The remaining notes are on the crystal's structure and ground state.", "The gap in r²SCAN+rVV10 is typically 20 to 30% too narrow, by our tests."], "values": {"r²SCAN_gap_without_the_coupling_eV": 5.59, "r²SCAN_gap_with_the_coupling_eV": 5.59, "valence_top_at": "zone-boundary point k = (0, 0, 0.5)", "conduction_bottom_at": "Γ", "valence_spin_splitting_meV": 0, "valence_spin_splitting_coefficient_α_eV_Å": 0, "conduction_spin_splitting_meV": 0, "conduction_spin_splitting_coefficient_α_eV_Å": 0}, "structure": {"cell": {"a": 5.037, "b": 6.295, "c": 8.88, "alpha": 77.1, "beta": 79.74, "gamma": 89.31}, "sites": [["N", "2i", 0.1438, 0.4997, 0.3458], ["H", "2i", -0.0072, 0.4652, 0.2889], ["H", "2i", 0.07, 0.8358, 0.2949], ["H", "2i", 0.1974, 0.1664, 0.438], ["H", "2i", 0.2627, 0.7487, 0.4449], ["H", "2i", 0.3235, 0.5154, 0.2656], ["H", "2i", 0.3396, 0.3477, 0.5295], ["Ga", "2i", 0.3335, 0.8061, 0.8571], ["C", "2i", 0.0897, 0.7087, 0.3972], ["C", "2i", 0.1642, 0.3148, 0.4809], ["P", "2i", 0.2383, 0.2746, 0.9371], ["O", "2i", 0.0712, 0.7531, 0.0378], ["O", "2i", 0.3183, 0.2558, 0.0994], ["O", "2i", 0.3165, 0.5002, 0.8265], ["O", "2i", 0.381, 0.111, 0.8499], ["F", "2i", 0.2653, 0.8763, 0.6593]], "relaxed_in": "r²SCAN+rVV10", "starting_structure": "a measured one from the Crystallography Open Database"}, "ground_state": {"method": "r²SCAN+rVV10", "program": "dft", "energy_above_hull_meV_per_atom": 65, "magnetic_order": "none"}, "notes_on_the_results": {"notes": ["Without the coupling, neither edge is a threefold level that lies clear of the other bands, so no split-off energy is given."]}, "run_times": {"this_property": ["r²SCAN single point, 2 runs (32 atoms): 8 s (40 k-points) and 14 s (160 k-points) on 16 vCPUs (AMD EPYC).", "r²SCAN single point with band energies, 2 runs (32 atoms, 40 k-points): 9 s (bands at 21 k-points) and 18 s (bands at 100 k-points) on 16 vCPUs (AMD EPYC).", "r²SCAN+SOC single point with band energies (32 atoms, 40 k-points, with a search for the band edges over many further k-points): 22 s on 16 vCPUs (AMD EPYC).", "Together these used 19 vCPU-minutes."]}}